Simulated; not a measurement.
{"formula": "Mg2Ni12P7", "space_group": "P-6", "property": "electric field gradients and quadrupole couplings", "method": {"name": "r²SCAN", "program": "our DFT code", "known_error": "In our tests on 74 crystals, 83 quadrupole couplings of various elements lay typically 10% from the measured ones, and within 25% four times in five, though small ones can be far off."}, "notes": ["The gradients are for atoms at rest. Vzz is the tensor's principal value of largest size. A coupling is the size of eQVzz/h, for the isotope's tabulated quadrupole moment Q (Stone, IAEA, INDC(NDS)-0833, 2021). A site's number counts its element's sites in the structure's order.", "The gradient at Ni1, Ni2, Ni3 and Ni4 is less sure than the known error says. In our repeats of gradients over 0.3 × 10²¹ V/m² that passed our other checks, our DFT code's and VASP's sizes differed by over a quarter at 17 of 48 sites of Ni and 12 of 44 of Ir, against 4% of all others."], "caution": "Some of these results are doubtful; see the notes after them.", "values": {"sites": {"Mg1": {"Vzz_1e21_V_per_m2": -0.29, "asymmetry": 0.0, "Vzz_axis": "along c", "isotope": "25Mg", "quadrupole_coupling_size_MHz": 1.4, "highest_NQR_line_MHz": 0.421}, "Mg2": {"Vzz_1e21_V_per_m2": -0.28, "asymmetry": 0.0, "Vzz_axis": "along c", "isotope": "25Mg", "quadrupole_coupling_size_MHz": 1.35, "highest_NQR_line_MHz": 0.405}, "Ni1": {"Vzz_1e21_V_per_m2": 2.6, "asymmetry": 0.4, "isotope": "61Ni", "quadrupole_coupling_size_MHz": 10.2, "highest_NQR_line_MHz": 5.23}, "Ni2": {"Vzz_1e21_V_per_m2": 1.71, "asymmetry": 0.15, "isotope": "61Ni", "quadrupole_coupling_size_MHz": 6.7, "highest_NQR_line_MHz": 3.36}, "Ni3": {"Vzz_1e21_V_per_m2": 1.65, "asymmetry": 0.51, "isotope": "61Ni", "quadrupole_coupling_size_MHz": 6.47, "highest_NQR_line_MHz": 3.37}, "Ni4": {"Vzz_1e21_V_per_m2": 1.17, "asymmetry": 0.72, "isotope": "61Ni", "quadrupole_coupling_size_MHz": 4.58, "highest_NQR_line_MHz": 2.48}, "P1": {"Vzz_1e21_V_per_m2": 2.56, "asymmetry": 0.0}, "P2": {"Vzz_1e21_V_per_m2": -3.48, "asymmetry": 0.02}, "P3": {"Vzz_1e21_V_per_m2": -0.96, "asymmetry": 0.96}}}, "structure": {"cell": {"a": 8.97, "c": 3.542}, "sites": [["Mg", "1a", 0, 0, 0], ["Mg", "1d", "1/3", "2/3", 0.5], ["Ni", "3j", 0.1043, 0.3995, 0], ["Ni", "3j", 0.3894, 0.2111, 0], ["Ni", "3k", 0.0476, 0.7699, 0.5], ["Ni", "3k", 0.545, 0.1168, 0.5], ["P", "1e", "2/3", "1/3", 0], ["P", "3j", 0.0796, 0.6281, 0], ["P", "3k", 0.257, 0.0389, 0.5]], "relaxed_in": "r²SCAN", "starting_structure": "a calculated one from the Open Quantum Materials Database"}, "ground_state": {"method": "r²SCAN", "program": "our DFT code", "energy_above_hull_meV_per_atom": 0, "magnetic_order": "none"}, "notes_on_the_results": {"notes": ["At Ni1, Ni2, Ni3, Ni4, P1, P2 and P3, a coarser mesh of k-points may change the gradient by up to a quarter, or by 0.04 × 10²¹ V/m² where it is small.", "Where the asymmetry is near 1, Vzz's sign and axis say little."]}, "run_times": {"this_property": ["Our DFT code, r²SCAN single point with electric field gradients, 2 runs (21 atoms): 35 s (504 k-points) and 1.8 min (882 k-points) on 16 vCPUs."]}}